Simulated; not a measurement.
{"formula": "C8H22I6N2Sn2", "space_group": "C2/c", "property": "Mössbauer parameters", "of": {"nucleus": "119Sn"}, "method": {"name": "r²SCAN+rVV10", "program": "dft", "known_error": "In our tests its isomer shifts missed 27 measured ones by 0.12 mm/s on average, and its splittings were typically a quarter off, and too large for tin(II)."}, "notes": ["The parameters are for atoms at rest. Velocities are for the γ ray of 23.87 keV. The splitting has the sign of eQVzz, for the excited level's tabulated quadrupole moment Q of −132 mb (Stone, IAEA, INDC(NDS)-0833, 2021).", "The isomer shift is against CaSnO₃ or SnO₂, from the density at the nucleus by a straight line that is fitted to the measured shifts of 27 sites. How well it ranks similar crystals hasn't been tested.", "Spin–orbit coupling is left out, which can move the gradients at and beside Sn and I. In our tests it moved some heavy elements' by next to nothing, and Bi's in Bi₂Se₃ by over half.", "The remaining notes are on the crystal's structure and ground state.", "The gap in r²SCAN+rVV10 is typically 20 to 30% too narrow, by our tests.", "With spin–orbit coupling a gap in r²SCAN+rVV10 is usually too narrow, so it needn't be nearer the real one than the gap without."], "caution": "The crystal's structure or ground state is in some doubt; see the notes after the results.", "structure": {"cell": {"a": 21.058, "b": 13.374, "c": 8.639, "beta": 109.21}, "sites": [["N", "8f", 0.1493, 0.2249, 0.185], ["H", "8f", 0.0274, 0.3974, 0.0497], ["H", "8f", 0.0501, 0.4392, 0.7094], ["H", "8f", 0.0501, 0.3336, 0.2375], ["H", "8f", 0.067, 0.4912, 0.3907], ["H", "8f", 0.1, 0.2075, 0.1694], ["H", "8f", 0.1261, 0.3172, 0.9782], ["H", "8f", 0.1426, 0.478, 0.136], ["H", "8f", 0.1646, 0.4118, 0.3204], ["H", "8f", 0.1691, 0.1676, 0.1349], ["H", "8f", 0.1744, 0.2266, 0.3093], ["H", "8f", 0.2087, 0.3302, 0.1189], ["Sn", "8f", 0.0982, 0.0835, 0.6298], ["C", "8f", 0.0374, 0.4914, 0.2598], ["C", "8f", 0.059, 0.4024, 0.1788], ["C", "8f", 0.1328, 0.4085, 0.1914], ["C", "8f", 0.1559, 0.3232, 0.1077], ["I", "4e", 0, 0.1148, 0.25], ["I", "4e", 0, 0.7911, 0.25], ["I", "8f", 0.1663, 0.2721, 0.6219], ["I", "8f", 0.2003, 0.0247, 0.9659]], "relaxed_in": "r²SCAN+rVV10", "starting_structure": "a measured one from the Crystallography Open Database"}, "values": {"sites": {"Sn": {"isomer_shift_mm_per_s": 3.83, "quadrupole_splitting_mm_per_s": 0.64, "Vzz_1e21_V_per_m2": -7.64, "asymmetry": 0.19, "Vzz_axis": "towards a neighbouring I"}}}, "ground_state": {"method": "r²SCAN+rVV10", "program": "dft", "energy_above_hull_meV_per_atom": 34, "magnetic_order": "none"}, "notes_on_the_results": {"notes": ["By Löwdin's projections, Sn's valence shell holds 1.94 s and 1.74 p electrons, of which the p orbital along the axis of Vzz holds 0.61 electrons, and the two across it 0.56 each on average. These counts move charge from anions to cations, so they compare only between sites with like neighbours, and to about 0.03 electron. In our tests an imbalance of under 0.2 electron followed the gradient poorly. In a few test crystals an s electron was worth about +3.6 mm/s of shift, and a p electron −0.4.", "The remaining notes are on the crystal's structure and ground state.", "The ground state's band edges weren't searched for again with spin–orbit coupling, so its gap with that may be too wide."]}, "run_times": {"this_property": ["r²SCAN+rVV10 single point with electric field gradients (80 atoms, 36 k-points): 31 s on 16 vCPUs (AMD EPYC).", "r²SCAN+rVV10 single point (80 atoms, 36 k-points): 68 s on 16 vCPUs (AMD EPYC).", "Together these used 26 vCPU-minutes."]}}